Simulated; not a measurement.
{"formula": "Nb4CoRh5", "space_group": "P-1", "property": "plasma frequency and Fermi velocity", "method": {"name": "r²SCAN", "program": "The DFT code and BoltzTraP2 26.3.1", "known_error": "In our tests on 28 metals, its plasma frequencies missed the measured ones by 13% in the median and were mostly too high, most of all in the magnets Fe and FeSn, at 1.7 and 2.6 times the measured."}, "notes": ["The sums over the Fermi surface are at 300 K, without spin–orbit coupling. The plasma frequency is Drude's, unscreened. All electrons are taken to have one mean free path λ, which isn't calculated. Correlations that make electrons heavier are left out.", "These are the figures of the magnetic order that is given, and can change much with that order.", "The remaining notes are on the crystal's structure and ground state.", "r²SCAN puts the magnetic metals Cr, Fe and Co too low in energy beside many of their compounds, so one that has been made can seem unstable, most of all where that element is among its competing phases.", "r²SCAN can give a metal moments that are too large, or that the real one lacks, and can choose the wrong order."], "caution": "Some of these results are doubtful; see the notes after them.", "values": {"plasma_frequency_eV": 2.89, "rms_fermi_velocity_1e5_m_per_s": 2.61, "resistivity_times_mean_free_path_1e-16_ohm_m2": 17.2, "lowest_plasma_frequency_eV": 2.32, "highest_plasma_frequency_eV": 3.64, "resistivity_times_mean_free_path_along_best_axis_1e-16_ohm_m2": 11.4, "resistivity_times_mean_free_path_along_worst_axis_1e-16_ohm_m2": 24.9}, "structure": {"cell": {"a": 4.737, "b": 5.485, "c": 6.297, "alpha": 76.57, "beta": 74.43, "gamma": 75.27}, "sites": [["Nb", "2i", 0.1847, 0.3069, 0.6254], ["Nb", "2i", 0.3712, 0.1156, 0.1912], ["Co", "1a", 0, 0, 0], ["Rh", "1c", 0, 0.5, 0], ["Rh", "2i", 0.2138, 0.8085, 0.6005], ["Rh", "2i", 0.3956, 0.602, 0.2044]], "relaxed_in": "r²SCAN", "starting_structure": "a calculated one from the Alexandria database"}, "ground_state": {"method": "r²SCAN", "program": "dft", "energy_above_hull_meV_per_atom": 52, "magnetic_order": "antiferromagnetic"}, "notes_on_the_results": {"notes": ["The plasma frequency is 3.64 eV at 5° from b, 2.55 at 7° from the normal to the ab plane and 2.32 at 8° from the normal to the bc plane, with a root mean square of 2.89. On their own k-mesh, these sums have 0.71 states per eV and atom at the Fermi level.", "The resistivity times λ is 11.4 × 10⁻¹⁶ Ω m² at 7° from b, 21.4 at 8° from c and 24.9 at 4° from the normal to the bc plane, with a harmonic mean of 17.2.", "A check of the slopes at some points suggests that the interpolation makes the plasma frequency about 6% too low."]}, "run_times": {"this_property": ["r²SCAN single point with band energies, 56 runs (20 atoms, 336 k-points, spin-polarised): from 96 s (bands at 127 k-points) to 4.9 min (bands at 270 k-points) on 16 vCPUs (Intel Xeon), summing to 2.7 h.", "BoltzTraP2, band interpolation and Boltzmann transport, 4 runs (20 atoms): from 4 s (26 bands, 127 irreducible k-points) to 45 s (30 bands, 2,810 irreducible k-points) on 4 vCPUs (AMD EPYC), summing to 62 s.", "BoltzTraP2, band interpolation and Boltzmann transport (20 atoms, 30 bands, 8,644 irreducible k-points): 3.4 min on 32 vCPUs (Intel Xeon).", "Together these used 45 vCPU-hours."]}}